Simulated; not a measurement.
{"title": "HF breaking the last Ge–Ge back bond of (*Ge)GeF₃, with a second HF as the proton's relay, on Ge(111), with one H on each top Ge atom (after 2 HF)", "sort": "cleavage of the last back bond", "process": "chemical etching, by neutral molecules or atoms in a vacuum, with no ions, light or solvent", "equation": "(*Ge)GeF₃ + HF(g) + HF(g) → *GeH + GeF₄(g) + HF(g)", "notation": "A star marks an atom that is bound to the rest of the solid, a dot a dangling bond, and (g) one molecule or atom in the gas.", "surface": "Ge(111), with one H on each top Ge atom. On the reacting Ge atom, F took the place of H. The surface had already been through (*Ge)₃GeF + HF(g) → (*Ge)₂GeF₂ + *GeH. Then came (*Ge)₂GeF₂ + HF(g) → (*Ge)GeF₃ + *GeH. Each earlier step gave the lowest such product that a search found, whatever its barrier.", "molecules": ["HF, hydrogen fluoride"], "series": [{"series": "A molecule breaks one of a surface atom's bonds (the etchant: HF; the surface: Ge(111), with one H on each top Ge atom; the site: 1; the bond: to *Ge (a back bond); the atom's end groups: F₃; the atom's bonds to the solid: 1; the earlier steps: 2 × HF)", "what_changes": "the proton's relay", "here": "HF"}, {"series": "A molecule breaks one of a surface atom's bonds (the etchant: HF; the proton's relay: HF; the atom's end groups: F₃; the atom's bonds to the solid: 1; the earlier steps: 2 × HF; the kind of bond: one to the solid)", "what_changes": "the surface and its site", "here": "Ge(111), with one H on each top Ge atom; site 1; (*Ge)GeF₃; bond to *Ge (a back bond)"}, {"series": "A molecule breaks one of a surface atom's bonds (the etchant: HF; the proton's relay: HF; the surface: Ge(111), with one H on each top Ge atom; the site: 1; the atom's end groups at first: F; the kind of bond: one to the solid; the earlier steps' gas: HF)", "what_changes": "the number of earlier steps on that atom", "here": "2, (*Ge)GeF₃, bond to *Ge (a back bond)"}], "method": {"slab": "The slab was cut from the bulk crystal, with 3 bilayers and an H-capped back. The lowest bilayer and its H are held. For this record DFT relaxed all but the 27 held atoms of the slab's 76 (Ge₅₄H₁₉F₃), in a periodic cell of 12.00 by 12.00 Å at 120° (1.25 nm²) that is 32.5 Å high. The cell's sides and the held atoms' places were set beforehand, with our DFT code, another plane-wave PAW code.", "dft": "Plane-wave PAW DFT in VASP 6.6.1, with a cutoff of 500 eV, a 2×2 mesh of k-points shifted from Γ by 0.5 and 0.5 of a step, Gaussian smearing of 0.01 eV and a dipole correction. Each gas is one molecule in a box, at the same cutoff. The PAW datasets are VASP's F_GW_new, Ge_GW, Ge_d and H_GW, whose projectors are applied in real space on slabs. Of an element's two, the one with the d shell as valence is for its atoms in the bonds that the search named, those that leave, those bound to N, O or F before the step, and a gas's. Structures were converged on r²SCAN+rVV10's own forces, to 0.045 eV/Å unless a doubt says otherwise, by our optimiser, in which a learned potential only chooses the next point. Each energy is then a single point from a fresh start, with its total moment held at a whole number. Where a closed shell on a slab had orbitals that polarise easily, or a narrow gap, a start with opposed moments was tried too, and a triplet if that won, if the gap was narrow or, in r²SCAN+rVV10, if one atom had filled and empty levels close together. A molecule with a small gap was tried at other total moments. Other methods began from r²SCAN+rVV10's moments, and on a slab kept an open shell's total. The lowest state is given, and that search can miss a lower one. The values in HSE06-D3(BJ), rev-vdW-DF2 and RPBE are such single points on r²SCAN+rVV10's structures, and not those methods' own minima or saddles. RPBE has no dispersion term, so can put a state that dispersion binds, as it does a large adsorbed molecule, far too high. Short launches in RPBE start each run, seed its spins, and print the charges of r²SCAN+rVV10's orbitals, which they then hold still. Their energies and forces, of which VASP can warn, aren't used. HSE06's exact exchange is on VASP's coarser grid (PRECFOCK = Fast), which by an estimate puts about 1% of such cases off by 0.02 to 0.05 eV, or over 10% of a small value.", "search": "Paths were searched with the potential PET-MAD (PET-MAD-S 1.6, learned from r²SCAN without spin), with D3(BJ) added. From 1 choice of reacting atoms it relaxed 160 poses with the bonds half made, tried to climb from 10 of them to saddles, and drove the bonds from 16 other starts, and found 3 paths, repeats included. 4 of the lowest paths were then tried in DFT. The record gives one that runs downhill from the gas if there is one, and otherwise the lowest, preferring those without side reactions. Each saddle has a negative curvature in DFT, and was followed down on both sides. A lower path, or another reaction altogether, may exist. Any barrier between the gas and the path's start wasn't searched for in DFT. Beside those counts, a second search from 24 new starts, with another learned potential, offered DFT two further paths. The path that is given came from it. The lowest product was also sought by a second search, from new starts.", "clusters": "A value “on a cluster” is the slab's in HSE06-D3(BJ), plus the named method's less HSE06-D3(BJ)'s on H15F5Ge7, which is cut from each structure around the reacting atoms, with H on its 11 cut bonds. A gas is its own cluster. Those runs are PySCF's, all-electron and scalar-relativistic (X2C), with density fitting and no counterpoise correction. The functionals are in x2c-TZVPPall with added diffuse functions, and the VV10 and rVV10 terms are evaluated on densities that were converged without them. Whatever the cluster leaves out, such as most of a molecule's binding by dispersion, stays the hybrid's. As a test of the cut, the change from r²SCAN+rVV10 to HSE06-D3(BJ) in the barrier differs by 0.00 eV between cluster and slab, or 0% of that value. In six steps of deposition, ωB97M-V's values on a cluster lay a mean 0.07 eV (6%) from its values on the whole slab in our DFT code, mostly binding more, and 0.19 eV (25%) for one adsorption.", "zero_point_terms": "They are harmonic, from the vibrations of 14 atoms at and around the reacting bonds, with all the others held. DFT's are from central differences of 0.03 Å, which soften the turning of an X–H, so that a free H₂'s or HF's reads up to about 200i cm⁻¹. "}, "known_errors": ["Where 17 saddles from the same search were set against experiments, mostly for small molecules on silicon and metals, r²SCAN+rVV10's energy from the gas was off by 0.38 eV on average (70% of their mean size), and too low in 16. Against seven measured activation energies of eliminations from silanes, halodisilanes and germanes in the gas, r²SCAN+rVV10 with zero-point terms was off by 0.18 eV on average (8%), and missed our mark on the changes between like reactions (0.28 eV off, or about 100% of their mean size). On those molecules ωB97M-V (7%) and CCSD(T) (5%) met our marks. The highest step of one atom's removal didn't predict the measured activation energies of eight whole etches of Si and SiO₂, and missed our mark. Three of those, all by halogens or their atoms, had a stage for which no path to a stable product was found, and the other five were off by 0.8 eV on average (about 80%). These checks, and any counts of repeated searches, are from calculations in our DFT code, another code. The quickest 26 of 28 steps that were searched afresh in both codes had the same sort of outcome, though in one a search found only a part of the path. Their r²SCAN+rVV10 barriers and other energies differed by a mean 0.018 eV (under 2%), and by at most 0.05 eV but for two reaction energies (0.13 and 0.28 eV), whose searches probably found different products. The other 2 weren't compared.", "In a random 44 steps with a whole barrier, a harder search from another seed moved that by a mean 0.04 eV (3%), and lowered no highest saddle by over 0.05 eV, but in two it found only a barrier 0.3 or 0.5 eV (5 or 48%) higher. Of eight with a partial or stray path, it lowered one by 1.05 eV (75% of those barriers' mean). Of 11 with no barrier, it gave a saddle in one. ", "Energies are electronic ones, extrapolated to no smearing, with no zero-point, thermal or entropy terms and no spin–orbit coupling. They hold for this slab and coverage, and the slab's size wasn't varied for this case.", "A surface that earlier steps prepared may not be in its lowest form. ", "The earlier steps leave the group in a pit, where its neighbours' new atoms can press on it, and its leaving relieves that strain. "], "doubts": ["Some of these results are doubtful; see the notes after them."], "reacting_bonds": {"mechanism_searched": "The reacting Ge atom gains F, and the Ge atom from which it parts gains H. The proton goes by way of a second HF, which takes it and gives up one of its own.", "site_and_mechanism": "by a relay", "bonds_to_form": ["Ge46–F77", "F79–H78", "Ge40–H80"], "bonds_to_break": ["F77–H78", "F79–H80", "Ge46–Ge40"]}, "outcome": "Two saddles were found on the path. The step's largest rise is from the path's start to the products apart.", "values": [{"quantity": "barrier"}, {"quantity": "saddle's energy from the gas"}, {"quantity": "reverse barrier"}, {"quantity": "largest rise"}, {"quantity": "adsorption energy", "definition": "The energy of the path's start less that of the reactants apart. It's negative where the gas binds, before it reacts. Only places near the reacting sites were searched.", "eV": {"r²SCAN+rVV10": -0.93, "HSE06-D3(BJ)": -0.8, "rev-vdW-DF2": -0.82, "RPBE": -0.31, "ωB97M-V on a cluster": -0.81}, "agreement": "The slab's 3 methods with dispersion agree on the sign, and span 0.13 eV, or 14% of r²SCAN+rVV10's value. RPBE, without dispersion, has the same sign as r²SCAN+rVV10.", "zero_point_term_to_add_eV": {"r²SCAN+rVV10": 0.16}}, {"quantity": "reaction energy", "definition": "The energy of the products apart less that of the reactants apart. It's negative where the step releases energy. The surface after was relaxed from this path's end, and may not be in its lowest form.", "eV": {"HSE06-D3(BJ)": 1.41, "rev-vdW-DF2": 1.23, "RPBE": 0.74, "ωB97M-V on a cluster": 1.29}, "zero_point_term_to_add_eV": {"r²SCAN+rVV10": -0.03}}, {"quantity": "reaction energy to the lowest product found", "definition": "The same equation's energy, to the lowest product of a separate search over sites and conformers, which a learned potential proposed and DFT relaxed. No path to that product was calculated. This case's series take this value. Its route or site: by a relay. In it Ge40 is bonded to H80, Ge50, Ge49 and Ge31; H80 is bonded to Ge40.", "eV": {"r²SCAN+rVV10": 0.21, "HSE06-D3(BJ)": 0.24, "rev-vdW-DF2": 0.35, "RPBE": -0.22}, "agreement": "The slab's 3 methods with dispersion agree on the sign, and span 0.14 eV, or 67% of r²SCAN+rVV10's value. RPBE, without dispersion, has the opposite sign to r²SCAN+rVV10."}, {"quantity": "reaction energy before anything leaves", "definition": "The energy of the path's end less that of the reactants apart.", "eV": {"r²SCAN+rVV10": 0.81, "HSE06-D3(BJ)": 0.91, "rev-vdW-DF2": 0.8, "RPBE": 1.02, "ωB97M-V on a cluster": 0.8}, "agreement": "The slab's 3 methods with dispersion agree on the sign, and span 0.11 eV, or 14% of r²SCAN+rVV10's value. RPBE, without dispersion, has the same sign as r²SCAN+rVV10.", "zero_point_term_to_add_eV": {"r²SCAN+rVV10": 0.03}}, {"quantity": "desorption energy of what leaves", "definition": "The energy of the products apart less that of the path's end. It includes the surface's relaxation afterwards, and no barrier to it was searched for. In r²SCAN+rVV10 its surface after the step lies 1.16 eV above the lowest product found, so a better way to the gas may need up to that much less.", "eV": {"r²SCAN+rVV10": 0.56, "HSE06-D3(BJ)": 0.5, "rev-vdW-DF2": 0.43, "RPBE": -0.28, "ωB97M-V on a cluster": 0.49}, "agreement": "The slab's 3 methods with dispersion agree on the sign, and span 0.13 eV, or 23% of r²SCAN+rVV10's value. RPBE, without dispersion, has the opposite sign to r²SCAN+rVV10.", "zero_point_term_to_add_eV": {"r²SCAN+rVV10": -0.06}}], "states": {"about": "All of these are r²SCAN+rVV10's, unless a key names another method. An atom's number is its place in the cell, and a bonded neighbour is any atom within about 1.3 times the sum of the covalent radii, which at a saddle can be a mere contact. Energies count from the surface before the step, with any arriving gas far away. An imaginary wavenumber is from DFT's curvature along a direction that the optimiser's model gave, so its size is roughly a lower limit. Stiff vibrations are the harmonic ones above 1300 cm⁻¹, of the atoms around the reacting bonds alone. A slab's gap and edges are those of the whole thin slab at its k-points, surface states and underside included, so they aren't the material's own. Those points omit Γ, so they can overstate even the slab's gap, and serve only to compare states. Where a molecule has no bound empty level, its LUMO is a state of its box. The dipole is the whole cell's, and is positive where its positive end is on top. Bader's charges are left out where their basins were doubtful, and on a slab with covalent bonds between like atoms, where their signs can mislead. Hirshfeld's are on another scale, and are usually several times smaller. ", "in_order": [{"state": "the surface before the step", "is": "a minimum", "lengths_Å": {"Ge46–Ge40": 2.48}, "stiff_vibrations_per_cm": [2092, 2113], "bonded_neighbours_Å": {"Ge40": "Ge50 2.43, Ge49 2.45, Ge46 2.48, Ge31 2.53", "Ge46": "F73 1.74, F72 1.74, F75 1.74, Ge40 2.48"}, "hirshfeld_charges_e": {"Ge40": 0.04, "Ge46": 0.47}, "gap_eV": {"r²SCAN+rVV10": 1.46, "HSE06-D3(BJ)": 1.85}, "band_edges_from_the_vacuum_eV": {"r²SCAN+rVV10": {"highest_filled": -5.45, "lowest_empty": -3.98}, "HSE06-D3(BJ)": {"highest_filled": -5.63, "lowest_empty": -3.79}}, "dipole_e_Å": -0.51}, {"state": "the first arriving gas", "is": "a molecule of HF", "lengths_Å": {"F77–H78": 0.92}, "stiff_vibrations_per_cm": [4055], "bonded_neighbours_Å": {"F77": "H78 0.92", "H78": "F77 0.92"}, "hirshfeld_charges_e": {"F77": -0.22, "H78": 0.22}, "homo_lumo_gap_eV": {"r²SCAN+rVV10": 9.72, "HSE06-D3(BJ)": 10.73}}, {"state": "the second arriving gas", "is": "a molecule of HF", "lengths_Å": {"F79–H80": 0.92}, "stiff_vibrations_per_cm": [4055], "bonded_neighbours_Å": {"F79": "H80 0.92", "H80": "F79 0.92"}, "hirshfeld_charges_e": {"F79": -0.22, "H80": 0.22}, "homo_lumo_gap_eV": {"r²SCAN+rVV10": 9.72, "HSE06-D3(BJ)": 10.73}}, {"state": "the path's start", "is": "a minimum", "energy_eV": -0.93, "lengths_Å": {"Ge46–F77": 5.43, "F79–H78": 1.64, "Ge40–H80": 3.63, "F77–H78": 0.94, "F79–H80": 0.96, "Ge46–Ge40": 2.49}, "stiff_vibrations_per_cm": [2119, 2121, 3263, 3642], "bonded_neighbours_Å": {"Ge40": "Ge50 2.44, Ge49 2.45, Ge46 2.49, Ge31 2.51", "Ge46": "F72 1.74, F75 1.74, F73 1.80, Ge40 2.49", "F77": "H78 0.94", "H78": "F77 0.94", "F79": "H80 0.96", "H80": "F79 0.96"}, "hirshfeld_charges_e": {"Ge40": 0.04, "Ge46": 0.47, "F77": -0.21, "H78": 0.13, "F79": -0.15, "H80": 0.14}, "gap_eV": {"r²SCAN+rVV10": 1.43, "HSE06-D3(BJ)": 1.82}, "dipole_e_Å": -0.58}, {"state": "saddle 1", "is": "a saddle", "energy_eV": 1.13, "lengths_Å": {"Ge46–F77": 1.89, "F79–H78": 1.1, "Ge40–H80": 1.93, "F77–H78": 1.2, "F79–H80": 1.33, "Ge46–Ge40": 2.48}, "angles_deg": {"H78–F77–Ge46": 108, "Ge40–Ge46–F77": 105, "F77–H78–F79": 170, "H80–F79–H78": 99, "F79–H80–Ge40": 143, "Ge46–Ge40–H80": 81}, "imaginary_wavenumber_per_cm": 1165, "stiff_vibrations_per_cm": [1385, 1721, 2101, 2123], "bonded_neighbours_Å": {"Ge40": "H80 1.93, Ge49 2.46, Ge46 2.48, Ge31 2.60, Ge50 2.64", "Ge46": "F72 1.74, F75 1.80, F73 1.81, F77 1.89, Ge40 2.48", "F77": "H78 1.20, Ge46 1.89", "H78": "F79 1.10, F77 1.20", "F79": "H78 1.10", "H80": "Ge40 1.93, Ge50 1.94"}, "hirshfeld_charges_e": {"Ge40": 0.05, "Ge46": 0.49, "F77": -0.15, "H78": 0.13, "F79": -0.11, "H80": 0.04}, "gap_eV": {"r²SCAN+rVV10": 1.16, "HSE06-D3(BJ)": 1.53}, "dipole_e_Å": -0.53, "other_bonds_since_the_reactants": "Ge50–H80 formed"}, {"state": "intermediate 1", "is": "a minimum", "energy_eV": 0.24, "lengths_Å": {"Ge46–F77": 1.78, "F79–H78": 0.95, "Ge40–H80": 1.74, "F77–H78": 1.58, "F79–H80": 2.79, "Ge46–Ge40": 2.49}, "stiff_vibrations_per_cm": [1764, 2136, 2164, 3418], "bonded_neighbours_Å": {"Ge40": "H80 1.74, Ge49 2.43, Ge46 2.49, Ge31 2.55", "Ge46": "F72 1.74, F77 1.78, F75 1.81, F73 1.81, Ge40 2.49", "F77": "Ge46 1.78", "H78": "F79 0.95", "F79": "H78 0.95", "H80": "Ge50 1.64, Ge40 1.74"}, "hirshfeld_charges_e": {"Ge40": 0.12, "Ge46": 0.51, "F77": -0.19, "H78": 0.13, "F79": -0.2, "H80": -0.08}, "gap_eV": {"r²SCAN+rVV10": 1.22, "HSE06-D3(BJ)": 1.6}, "dipole_e_Å": -0.66, "other_bonds_since_the_reactants": "Ge50–H80 formed, and Ge40–Ge50 parted"}, {"state": "saddle 2", "is": "a saddle", "energy_eV": 0.83, "lengths_Å": {"Ge46–F77": 1.73, "F79–H78": 0.93, "Ge40–H80": 1.82, "F77–H78": 1.71, "F79–H80": 2.96, "Ge46–Ge40": 3.26}, "angles_deg": {"H78–F77–Ge46": 138, "Ge40–Ge46–F77": 80, "F77–H78–F79": 172, "H80–F79–H78": 84, "F79–H80–Ge40": 113, "Ge46–Ge40–H80": 96}, "stiff_vibrations_per_cm": [1766, 2080, 2128, 3772], "bonded_neighbours_Å": {"Ge40": "H80 1.82, Ge49 2.48, Ge31 2.59", "Ge46": "F72 1.71, F75 1.71, F73 1.71, F77 1.73", "F77": "Ge46 1.73", "H78": "F79 0.93", "F79": "H78 0.93", "H80": "Ge50 1.61, Ge40 1.82"}, "hirshfeld_charges_e": {"Ge40": 0.06, "Ge46": 0.71, "F77": -0.15, "H78": 0.14, "F79": -0.19, "H80": -0.08}, "gap_eV": {"r²SCAN+rVV10": 1.13, "HSE06-D3(BJ)": 1.55}, "dipole_e_Å": -0.28, "other_bonds_since_the_reactants": "Ge50–H80 formed, and Ge40–Ge50 parted"}, {"state": "the path's end", "is": "a minimum", "energy_eV": 0.81, "lengths_Å": {"Ge46–F77": 1.71, "F79–H78": 0.93, "Ge40–H80": 1.8, "F77–H78": 1.84, "F79–H80": 3.54, "Ge46–Ge40": 3.87}, "stiff_vibrations_per_cm": [1618, 2044, 2120, 3881], "bonded_neighbours_Å": {"Ge40": "H80 1.80, Ge49 2.50, Ge31 2.54, Ge50 2.95", "Ge46": "F73 1.69, F72 1.69, F75 1.69, F77 1.71", "F77": "Ge46 1.71", "H78": "F79 0.93", "F79": "H78 0.93", "H80": "Ge50 1.64, Ge40 1.80"}, "hirshfeld_charges_e": {"Ge40": 0.04, "Ge46": 0.78, "F77": -0.16, "H78": 0.15, "F79": -0.19, "H80": -0.07}, "gap_eV": {"r²SCAN+rVV10": 1.23, "HSE06-D3(BJ)": 1.73}, "dipole_e_Å": 0.03, "other_bonds_since_the_reactants": "Ge50–H80 formed"}, {"state": "the surface after the step", "is": "a minimum", "lengths_Å": {"Ge40–H80": 1.81}, "stiff_vibrations_per_cm": [1581, 2037, 2093], "bonded_neighbours_Å": {"Ge40": "H80 1.81, Ge49 2.50, Ge31 2.52, Ge50 2.89", "H80": "Ge50 1.64, Ge40 1.81"}, "hirshfeld_charges_e": {"Ge40": 0.06, "H80": -0.07}, "gap_eV": {"r²SCAN+rVV10": 1.44, "HSE06-D3(BJ)": 1.79}, "band_edges_from_the_vacuum_eV": {"r²SCAN+rVV10": {"highest_filled": -4.65, "lowest_empty": -3.21}, "HSE06-D3(BJ)": {"highest_filled": -4.82, "lowest_empty": -3.03}}, "dipole_e_Å": 0.05, "other_bonds_since_the_reactants": "Ge50–H80 formed"}, {"state": "the first leaving gas", "is": "a molecule of GeF₄", "lengths_Å": {"Ge46–F77": 1.69}, "bonded_neighbours_Å": {"Ge46": "F72 1.69, F77 1.69, F73 1.69, F75 1.69", "F77": "Ge46 1.69"}, "hirshfeld_charges_e": {"Ge46": 0.79, "F77": -0.2}, "homo_lumo_gap_eV": {"r²SCAN+rVV10": 8.15, "HSE06-D3(BJ)": 9.75}}, {"state": "the second leaving gas", "is": "a molecule of HF", "lengths_Å": {"F79–H78": 0.92}, "stiff_vibrations_per_cm": [4061], "bonded_neighbours_Å": {"H78": "F79 0.92", "F79": "H78 0.92"}, "hirshfeld_charges_e": {"H78": 0.22, "F79": -0.22}, "homo_lumo_gap_eV": {"r²SCAN+rVV10": 9.72, "HSE06-D3(BJ)": 10.73}}]}, "structures": {"about": "Positions in Å of the reacting groups and the atoms that hold them, with the vacuum along +z. The minima and saddles are r²SCAN+rVV10's. The slab is periodic in its plane, so two bonded atoms may be printed a cell apart.", "the path's start": "Ge31 5.93 8.04 11.69; Ge40 6.22 8.21 14.19; Ge46 5.00 7.31 16.16; Ge49 8.18 6.91 14.89; Ge50 6.08 10.55 14.86; F72 3.35 7.41 16.71; F73 5.73 8.25 17.50; F75 5.47 5.74 16.74; F77 10.19 8.05 17.57; H78 9.37 8.49 17.69; F79 7.96 9.33 17.65; H80 7.11 8.88 17.64", "saddle 1": "Ge31 5.96 8.09 11.75; Ge40 6.13 8.09 14.35; Ge46 4.80 7.40 16.33; Ge49 8.17 6.83 14.88; Ge50 6.07 10.67 14.90; F72 3.31 6.63 16.79; F73 4.04 9.03 16.50; F75 5.68 5.83 16.51; F77 5.82 7.93 17.83; H78 6.76 8.57 17.44; F79 7.55 9.11 16.90; H80 6.99 9.17 15.70", "saddle 2": "Ge31 5.95 8.04 11.81; Ge40 5.69 7.77 14.38; Ge46 4.50 7.47 17.41; Ge49 7.96 6.86 14.84; Ge50 6.11 10.83 14.99; F72 3.84 7.34 18.97; F73 3.85 8.97 16.90; F75 4.05 5.97 16.73; F77 6.19 7.57 17.77; H78 7.48 8.65 17.48; F79 8.10 9.29 17.22; H80 6.58 9.32 14.69", "the path's end": "Ge31 5.98 8.04 11.75; Ge40 5.67 7.89 14.26; Ge46 4.38 7.32 17.87; Ge49 7.90 6.91 14.81; Ge50 6.11 10.73 14.90; F72 3.78 7.12 19.44; F73 3.70 8.72 17.21; F75 4.04 5.92 16.98; F77 6.08 7.51 18.01; H78 7.54 8.55 17.61; F79 8.14 9.25 17.50; H80 6.71 9.35 14.26"}, "notes_on_the_results": {"doubts": ["By intermediate 1, Ge40–Ge50 parted too. The equation doesn't show that, and the energies include it.", "The surface after the step has H80 on the far side of Ge40 from the bond that parted. "]}, "run_times": ["search for the lowest product with the learned potential PET-MAD and D3(BJ), 4 runs (74 to 80 atoms): 87 to 142 s each on 16 vCPUs (AMD EPYC, Intel Xeon).", "relaxations with the learned potential PET-MAD and D3(BJ) (76 atoms): 127 s on 8 vCPUs (Intel Xeon).", "search for the step's paths with the learned potential PET-MAD and D3(BJ) (80 atoms): 3,374 s on 16 vCPUs (Intel Xeon).", "starts for a second search with the learned potential PET-MAD and D3(BJ) (80 atoms): 286 s on 8 vCPUs (AMD EPYC).", "searches for saddles and their ends with a learned potential, and not DFT (80 atoms): 159 s on one shared H100.", "single points on a second search's paths with the learned potential PET-MAD and D3(BJ) (80 atoms): 95 s on 4 vCPUs (AMD EPYC).", "first guesses at the step's saddles with the learned potential PET-MAD and D3(BJ) (78 atoms): 171 s on 16 vCPUs (AMD EPYC).", "relaxations with a learned potential, and not DFT (73 atoms): 16 s on one shared H100.", "checks of the proposed structures with the learned potential PET-MAD and D3(BJ) (78 atoms): 44 s on 8 vCPUs (AMD EPYC).", "single points of a molecule or a capped cluster in HSE06-D3(BJ), ωB97M-V, r²SCAN+rVV10, in a triple-zeta basis, in PySCF, 7 runs (20 to 27 atoms): 118 to 463 s each on 16 vCPUs (AMD EPYC, Intel Xeon).", "single points of a molecule or a capped cluster in HSE06-D3(BJ), ωB97M-V, r²SCAN+rVV10, in a triple-zeta basis, in PySCF, 3 runs (2 to 5 atoms): 9 to 34 s each on 8 vCPUs (AMD EPYC, Intel Xeon)."]}